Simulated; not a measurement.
{"series": "Guests put into the same voids of amorphous Ta₄N, in which only the guest changes", "guest": "Sn", "host": "amorphous Ta₄N", "what": "One extra Sn atom, put in turn into each cell's roomiest void and the roomiest that lies 4.5 Å or more from that, and the lowest way that was found out of the place in which it comes to rest. That can be the site of a host atom, which it has pushed away. These are single hops, often uphill or with neighbours moving too, and not a path across the film.", "method": "Plane-wave PAW DFT in our DFT code, in neutral cells at the host's own lattice, with a Gaussian smearing of 0.1 eV and no vibrational terms. r²SCAN relaxed the atoms to about 0.025 eV/Å, and ran climbing-image elastic bands to 0.06, at the one k-point (¼, ¼, ¼) and without the program's default test that a top has only one unstable direction. Its energies are single points with a search for lower electronic states, on a shifted 2×2×2 mesh, with a smooth cutoff centred on 510 eV, and are extrapolated to no smearing. PBEsol and RPBE have the same structures, scaled to the host's volume in that functional, with no relaxation or search of their own, so a very low barrier can come out negative. They start from r²SCAN's state, or for a foreign guest from V to Ni afresh, with a moment on it.", "search": "The learned potential PET-MAD-S 1.6 let the guest fall, up to six times, to any lower state that it found within 2 Å or behind a barrier under 0.3 eV. It then pulled it in up to 16 directions until it rested in a well 2 Å or more away, and relaxed up to six of those paths. r²SCAN ran up to four of the lowest. From r²SCAN's start, another learned potential then made bands to up to 32 points around the guest, and r²SCAN ran up to three of the lowest. Where r²SCAN met a lower start, both searches proposed again from there, for up to six rounds in all. r²SCAN's lowest band from the last start that moves the guest 1.8 Å or more is given, with any that ends in a well preferred.", "definitions": "The solution energy is the cell's with the guest, less the host's and that of an atom of the guest's element. Where the host relaxed to a lower state once the guest was taken out, that state is the reference (host_settled_by_eV). The barrier is the path's top over its start, and the top over the element is the sum of those two. Any settling of the glass along the path counts in its top and end. An element's reference is its crystal, relaxed in each functional: white (β) Sn. A rate is (kT/h) exp(−barrier/kT), with that prefactor assumed, for a guest that is already at the start. It ignores the hop back, and so is no rate of diffusion. Neighbours lie within 0.45 Å of the sum of the two covalent radii. Charges and volumes are Bader's, and are null where the program warned of unstable basins at or beside the guest, and for Be, whose charges proved erratic. Moments are Hirshfeld's, and in a host that is otherwise no magnet a small one on the cell alone may be an artefact. atoms_near lists those within 3.6 Å of the guest, by their x, y and z from it in Å. band is at the one k-point, and gives each image's distance of the guest from its start in Å, and its energy in eV. Of the other bands, an unfinished one was usually stopped as too high, so its top is no saddle, and one to no well ends under 0.05 eV below its top. band's_warnings are the program's own codes. estimated_change_at_a_relaxed_volume_eV comes from the pressures and the bulk modulus, and isn't included in any value.", "lab_check": "This missed its check. It rests on three loose measurements of Cu's activation energy, with a mark of 25% on average. The last probably includes the energy of solution, and our mean top over the element is 58% under it. We found no value that we could use for amorphous Ta–N, Ta–Si–N, Ti–Si–N, W–N or a carbide. In 32 scored cases in metallic glasses the same barrier was on average 53% off, and too low in all. So these single hops' barriers and rates shouldn't be taken for those of long-range diffusion. No solution energy was checked.", "known_errors": "Sites differ, so in nitrides and carbides a case's mean solution energy has a standard error of about 0.24 eV (34% of its typical size), and its mean barrier one of 0.23 eV (18%). In other hosts those are 0.16 eV (26%) and 0.18 eV (16%). A missed path leaves a barrier too high, and a missed site leaves a solution energy too high and usually its barrier too low. A settling of the glass that no run exposed counts as binding, and leaves a solution energy too low. The later rounds of the search lowered the first round's top by over 0.1 eV in 161 of 791 voids. In 5% of hops the motion across the top is chiefly the host's, so the barrier of the guest's own step may differ. In 15 cases, a search twice as hard from another seed moved 90 solution energies by a mean of 0.24 eV (31% of their mean size): 22 down and 14 up by over 0.1 eV, and at worst by 2.0. It moved 88 barriers by a mean of 0.29 eV (22% of their mean size): 22 down and 24 up by over 0.1 eV, and at worst by 2.5. It moved those 15 cases' mean barriers by a mean of 0.16 eV (12% of their mean size). Going from the one k-point to the mesh moved 1309 barriers of voids and vacancies by a mean of 0.05 eV (5% of their mean size), and a 3×3×3 mesh then moved 16 voids' barriers by a mean of 0.02 eV (1% of their mean size). VASP's r²SCAN, on the same structures, differed from 23 barriers by a mean of 0.005 eV (0.5% of their mean size). The test of a top's order left 13 voids' barriers unchanged, 12 of them in metallic glasses. Three more, in trial cells of nitrides, gave no comparison, as the repeat found a lower start. No larger cell was tried.", "the_host": {"cells": "3 periodic cells with no surface, chosen from four or five for a low energy and no strong Bragg peak, though so small a cell can be partly ordered or demixed. Learned potentials quenched them from the melt (NEP89, under 1 GPa, at about 200 K/ps; PET-MAD-S 1.6 at about 300 K/ps), with springs to keep hot anions from pairing. The learned PET-MAD-S 1.6 annealed each briefly and kept whichever of 650 or more local disturbances, swaps of unlike atoms among them, lowered it, and r²SCAN relaxed it to about zero stress. Such a glass can still settle further, and a deposited film can be more porous, less pure or crystalline.", "atoms_in_a_cell": {"N": 20, "Ta": 80}, "in_r²SCAN_without_spin": {"density_g_cm3": 15.5, "one_cell's_rough_bulk_modulus_GPa": 220, "states_at_the_Fermi_level_per_eV_and_atom": 0.56, "mean_Bader_charges_e": {"N": -1.79, "Ta": 0.45}}}, "over_the_voids": {"solution_energy_eV": {"count": 6, "mean": {"r²SCAN": 0.05, "PBEsol": 0.07, "RPBE": 0.26}, "r²SCAN's_range": [-0.79, 0.89], "r²SCAN's_standard_error": 0.31, "methods'_agreement_beyond_0.05_eV": {"on_each_member's_sign": {"agree": 6, "disagree": 0}, "on_each_pair's_order": {"agree": 14, "disagree": 0, "too_close_to_tell": 1}}}, "barrier_eV": {"count": 6, "mean": {"r²SCAN": 2.29, "PBEsol": 2.24, "RPBE": 2.11}, "r²SCAN's_range": [0.78, 3.77], "r²SCAN's_standard_error": 0.45, "methods'_agreement_beyond_0.05_eV": {"on_each_member's_sign": {"agree": 6, "disagree": 0}, "on_each_pair's_order": {"agree": 15, "disagree": 0}}}, "top_over_the_element_eV": {"count": 6, "mean": {"r²SCAN": 2.34, "PBEsol": 2.31, "RPBE": 2.37}, "r²SCAN's_range": [1.3, 3.42], "r²SCAN's_standard_error": 0.32, "methods'_agreement_beyond_0.05_eV": {"on_each_member's_sign": {"agree": 6, "disagree": 0}, "on_each_pair's_order": {"agree": 15, "disagree": 0}}}}, "voids": [{"cell": 1, "solution_energy_eV": {"r²SCAN": -0.36, "PBEsol": -0.35, "RPBE": -0.18}, "barrier_eV": {"r²SCAN": 2.2, "PBEsol": 2.2, "RPBE": 2.05}, "top_over_the_element_eV": {"r²SCAN": 1.84, "PBEsol": 1.86, "RPBE": 1.87}, "end_over_start_eV": {"r²SCAN": 1.61, "PBEsol": 1.65, "RPBE": 1.55}, "log10_of_the_hop's_rate_per_s": {"100 °C": {"r²SCAN": -16.9, "PBEsol": -16.9, "RPBE": -14.8, "spread": 2.1}, "400 °C": {"r²SCAN": -3.3, "PBEsol": -3.3, "RPBE": -2.2, "spread": 1.1}}, "in_r²SCAN": {"start's_distance_from_the_void_Å": 0.7, "at_the_start": {"neighbours": {"Ta": {"count": 11, "shortest_Å": 2.7, "mean_Å": 2.95}}, "charge_e": -0.9, "volume_Å³": 21.5, "moment_μB": 0.0, "atoms_near": "Ta -1.33 -2.21 0.80; Ta 2.70 -0.29 -0.46; Ta 1.41 2.25 0.73; Ta -1.50 2.39 -0.18; Ta -1.23 0.16 -2.57; Ta -2.96 -0.11 -0.34; Ta 1.17 -1.02 2.55; Ta 0.61 -1.96 -2.22; Ta -1.51 0.44 2.71; Ta 1.49 -2.78 0.22; N -2.80 1.25 1.16; Ta 1.02 2.27 -2.17; N 2.17 -0.35 -2.51; N -0.89 -1.64 2.83; N 0.22 3.50 -0.56"}, "host_atoms_displaced_over_1_Å_at_the_start": {"N": 3}, "rise_in_the_cell's_pressure_on_insertion_GPa": 2.91, "estimated_change_at_a_relaxed_volume_eV": {"solution_energy": -0.18, "barrier": -0.17}, "at_the_top": {"neighbours": {"Ta": {"count": 9, "shortest_Å": 2.68, "mean_Å": 3.04}}, "charge_e": -0.78, "volume_Å³": 24.7, "moment_μB": 0.0, "atoms_near": "Ta -0.35 2.63 0.40; Ta 0.44 -2.56 -0.76; Ta -0.65 -1.04 2.46; Ta 0.66 0.21 -2.67; Ta 1.43 0.90 2.47; Ta 1.89 2.47 -0.92; Ta 3.15 -0.30 -1.18; Ta 2.26 -2.10 1.39; Ta -2.99 -1.79 0.36; Ta -1.32 -2.01 -2.67"}, "moving_most_across_the_top": "the guest", "at_the_end": {"neighbours": {"Ta": {"count": 8, "shortest_Å": 2.67, "mean_Å": 2.79}}, "charge_e": -1.19, "volume_Å³": 23.7, "moment_μB": 0.0}, "jump_Å": 2.91, "neighbours_left_behind": 7, "other_atoms_that_moved_over_1_Å": ["Ta 1.7", "N 1.4"], "band": [[0.0, 0.0], [0.0, 1.52], [0.1, 1.6], [0.3, 1.59], [0.5, 1.63], [0.8, 1.73], [1.8, 2.29], [2.6, 2.03], [2.8, 2.03], [2.7, 1.96], [2.9, 1.71]], "other_bands'_tops_eV": ["2.54", "2.94 (unfinished)", "3.10 (unfinished)", "3.25 (unfinished)", "3.27 (unfinished)"], "moved_with_spin": false, "rise_in_the_cell's_pressure_from_start_to_top_GPa": 1.12}}, {"cell": 1, "solution_energy_eV": {"r²SCAN": -0.79, "PBEsol": -0.82, "RPBE": -0.48}, "barrier_eV": {"r²SCAN": 3.77, "PBEsol": 3.77, "RPBE": 3.47}, "top_over_the_element_eV": {"r²SCAN": 2.99, "PBEsol": 2.95, "RPBE": 2.98}, "end_over_start_eV": {"r²SCAN": 2.38, "PBEsol": 2.2, "RPBE": 2.18}, "log10_of_the_hop's_rate_per_s": {"100 °C": {"r²SCAN": -38.1, "PBEsol": -38.0, "RPBE": -33.9, "spread": 4.2}, "400 °C": {"r²SCAN": -15.1, "PBEsol": -15.1, "RPBE": -12.8, "spread": 2.3}}, "in_r²SCAN": {"start's_distance_from_the_void_Å": 0.8, "at_the_start": {"neighbours": {"Ta": {"count": 11, "shortest_Å": 2.75, "mean_Å": 3.0}}, "charge_e": -0.74, "volume_Å³": 21.8, "moment_μB": 0.0, "atoms_near": "Ta -2.17 1.68 0.01; Ta 1.75 0.20 -2.19; Ta 1.26 -0.09 2.53; Ta 1.60 2.42 -0.20; Ta -2.27 -1.87 0.22; Ta 1.90 -2.28 -0.21; Ta -0.66 1.76 -2.34; N -0.41 -2.98 0.12; Ta -1.85 -0.09 2.39; Ta 3.08 0.11 0.40; Ta -0.27 -2.58 -2.00; Ta -0.45 2.79 1.90; N 1.77 -2.04 -2.32; Ta -0.37 -2.75 2.25"}, "host_atoms_displaced_over_1_Å_at_the_start": {"N": 1, "Ta": 2}, "rise_in_the_cell's_pressure_on_insertion_GPa": 1.69, "estimated_change_at_a_relaxed_volume_eV": {"solution_energy": -0.06, "barrier": -0.15}, "at_the_top": {"neighbours": {"Ta": {"count": 10, "shortest_Å": 2.59, "mean_Å": 2.91}}, "charge_e": -0.77, "volume_Å³": 20.7, "moment_μB": 0.0, "atoms_near": "Ta 0.02 2.59 -0.05; Ta 0.40 -2.57 0.22; Ta 2.52 1.03 0.29; Ta -2.71 0.31 0.36; Ta -0.89 -0.93 -2.44; Ta -1.28 -1.20 2.26; N 2.41 -1.73 0.08; Ta 1.09 1.34 -2.53; Ta 2.30 -1.07 -1.95; Ta -1.81 1.62 -2.16; Ta -1.25 2.03 2.24; N -2.32 2.32 -0.01; N 0.35 -2.61 2.33"}, "moving_most_across_the_top": "the guest", "at_the_end": {"neighbours": {"Ta": {"count": 11, "shortest_Å": 2.64, "mean_Å": 2.97}}, "charge_e": -0.87, "volume_Å³": 22.1, "moment_μB": 0.0}, "jump_Å": 3.5, "neighbours_left_behind": 7, "other_atoms_that_moved_over_1_Å": ["Ta 2.2", "Ta 1.5", "N 1.2"], "band": [[0.0, 0.0], [0.2, 0.18], [0.2, 0.34], [0.7, 1.23], [1.1, 2.33], [1.4, 2.67], [1.7, 3.19], [2.4, 3.85], [3.0, 3.72], [3.4, 2.82], [3.5, 2.31]], "other_bands'_tops_eV": ["5.78", "4.46 (unfinished)", "4.55 (unfinished)", "5.55 (unfinished)"], "moved_with_spin": false, "rise_in_the_cell's_pressure_from_start_to_top_GPa": 1.4}}, {"cell": 2, "solution_energy_eV": {"r²SCAN": 0.89, "PBEsol": 0.77, "RPBE": 0.97}, "barrier_eV": {"r²SCAN": 2.53, "PBEsol": 2.6, "RPBE": 2.43}, "top_over_the_element_eV": {"r²SCAN": 3.42, "PBEsol": 3.38, "RPBE": 3.4}, "end_over_start_eV": {"r²SCAN": 1.88, "PBEsol": 2.11, "RPBE": 1.79}, "log10_of_the_hop's_rate_per_s": {"100 °C": {"r²SCAN": -21.2, "PBEsol": -22.3, "RPBE": -19.9, "spread": 2.4}, "400 °C": {"r²SCAN": -5.8, "PBEsol": -6.4, "RPBE": -5.0, "spread": 1.4}}, "in_r²SCAN": {"start's_distance_from_the_void_Å": 0.4, "at_the_start": {"neighbours": {"Ta": {"count": 9, "shortest_Å": 2.67, "mean_Å": 2.94}}, "charge_e": -0.71, "volume_Å³": 21.1, "moment_μB": 0.0, "atoms_near": "Ta -1.88 -1.79 -0.62; Ta 2.30 1.10 -1.04; Ta 1.52 -1.80 -1.46; Ta -2.39 1.12 0.85; Ta -0.14 2.69 -0.71; Ta 2.17 -0.82 1.58; N 1.26 -0.01 -2.55; N -1.06 1.23 2.42; Ta -0.83 -0.99 2.62; N 2.44 1.20 1.44; N -2.71 -1.05 1.52; Ta 0.90 1.28 3.04; N -2.17 -0.54 -2.71; Ta -0.35 -1.00 -3.37; N 0.96 -2.34 2.48; Ta 0.13 -3.46 0.80"}, "host_atoms_displaced_over_1_Å_at_the_start": {"N": 1}, "rise_in_the_cell's_pressure_on_insertion_GPa": 2.74, "estimated_change_at_a_relaxed_volume_eV": {"solution_energy": -0.17, "barrier": -0.16}, "at_the_top": {"neighbours": {"Ta": {"count": 9, "shortest_Å": 2.62, "mean_Å": 2.86}}, "charge_e": -0.82, "volume_Å³": 22.5, "moment_μB": 0.0, "atoms_near": "Ta -1.08 -2.06 1.22; Ta -1.59 2.06 -0.78; Ta 0.56 2.51 1.08; Ta 1.35 1.80 -1.68; Ta 2.17 -1.82 0.39; Ta 1.33 -1.29 -2.21; N 2.68 0.04 -1.10; Ta -1.62 0.79 2.31; Ta -2.89 -0.42 -0.35; Ta 2.91 0.96 0.79"}, "moving_most_across_the_top": "Ta, 5.1 Å from the guest", "at_the_end": {"neighbours": {"N": {"count": 1, "shortest_Å": 2.29, "mean_Å": 2.29}, "Ta": {"count": 9, "shortest_Å": 2.86, "mean_Å": 2.93}}, "charge_e": -0.31, "volume_Å³": 20.5, "moment_μB": 0.0}, "jump_Å": 3.28, "neighbours_left_behind": 6, "other_atoms_that_moved_over_1_Å": ["Ta 2.3", "N 2.2", "Ta 1.9"], "band": [[0.0, 0.0], [1.1, 1.27], [1.2, 0.71], [1.2, 1.15], [1.4, 1.56], [1.9, 2.47], [2.1, 0.85], [2.9, 0.95], [2.8, 0.71], [3.1, 1.62], [3.3, 1.83]], "band's_warnings": ["neb_end_point"], "other_bands'_tops_eV": ["2.99 (unfinished)", "3.45 (unfinished)", "3.55 (unfinished)", "3.70 (unfinished)", "5.27 (unfinished)"], "moved_with_spin": false, "rise_in_the_cell's_pressure_from_start_to_top_GPa": 1.08}}, {"cell": 2, "solution_energy_eV": {"r²SCAN": -0.69, "PBEsol": -0.54, "RPBE": -0.38}, "barrier_eV": {"r²SCAN": 3.13, "PBEsol": 2.89, "RPBE": 2.79}, "top_over_the_element_eV": {"r²SCAN": 2.43, "PBEsol": 2.34, "RPBE": 2.41}, "end_over_start_eV": {"r²SCAN": 2.3, "PBEsol": 2.15, "RPBE": 2.19}, "log10_of_the_hop's_rate_per_s": {"100 °C": {"r²SCAN": -29.3, "PBEsol": -26.1, "RPBE": -24.8, "spread": 4.5}, "400 °C": {"r²SCAN": -10.3, "PBEsol": -8.5, "RPBE": -7.8, "spread": 2.5}}, "in_r²SCAN": {"start's_distance_from_the_void_Å": 0.3, "at_the_start": {"neighbours": {"Ta": {"count": 10, "shortest_Å": 2.65, "mean_Å": 2.83}}, "charge_e": -1.05, "volume_Å³": 20.5, "moment_μB": 0.0, "atoms_near": "Ta -2.38 -0.69 0.92; Ta 2.06 -0.12 -1.67; Ta -0.30 -2.42 -1.25; Ta -0.93 2.08 1.53; Ta 2.18 1.12 1.34; Ta 0.72 2.67 -0.55; Ta -2.25 1.38 -0.98; Ta 1.69 -1.95 1.14; Ta 0.41 -0.28 3.05; Ta -0.33 0.97 -2.97"}, "host_atoms_displaced_over_1_Å_at_the_start": {}, "rise_in_the_cell's_pressure_on_insertion_GPa": 2.55, "estimated_change_at_a_relaxed_volume_eV": {"solution_energy": -0.15, "barrier": -0.19}, "at_the_top": {"neighbours": {"Ta": {"count": 10, "shortest_Å": 2.67, "mean_Å": 2.97}}, "charge_e": -0.72, "volume_Å³": 21.5, "moment_μB": 0.0, "atoms_near": "Ta 0.79 1.83 -1.78; Ta -1.88 -1.84 -0.49; Ta 1.29 -1.14 2.09; Ta -1.65 0.37 -2.22; Ta 2.76 0.45 0.01; Ta 0.70 1.71 2.32; Ta -1.61 -0.27 2.49; Ta 2.11 -2.53 -0.06; N -2.94 -1.08 1.16; Ta -1.88 2.43 1.42; Ta -3.33 0.71 0.08; Ta 2.22 -0.91 -2.64"}, "moving_most_across_the_top": "the guest", "at_the_end": {"neighbours": {"Ta": {"count": 11, "shortest_Å": 2.7, "mean_Å": 2.92}}, "charge_e": -0.9, "volume_Å³": 21.4, "moment_μB": 0.0}, "jump_Å": 2.33, "neighbours_left_behind": 4, "other_atoms_that_moved_over_1_Å": ["Ta 2.5", "Ta 2.2"], "band": [[0.0, 0.0], [0.1, 0.91], [0.3, 1.64], [0.5, 2.89], [0.7, 3.06], [0.9, 3.03], [1.5, 3.12], [2.0, 2.81], [2.2, 2.57], [2.3, 2.36]], "other_bands'_tops_eV": ["3.36", "3.40", "3.97 (unfinished)", "4.14 (unfinished)"], "moved_with_spin": false, "rise_in_the_cell's_pressure_from_start_to_top_GPa": 1.32}}, {"cell": 3, "solution_energy_eV": {"r²SCAN": 0.52, "PBEsol": 0.57, "RPBE": 0.75}, "barrier_eV": {"r²SCAN": 0.78, "PBEsol": 0.74, "RPBE": 0.74}, "top_over_the_element_eV": {"r²SCAN": 1.3, "PBEsol": 1.31, "RPBE": 1.49}, "end_over_start_eV": {"r²SCAN": -0.05, "PBEsol": -0.06, "RPBE": -0.02}, "log10_of_the_hop's_rate_per_s": {"100 °C": {"r²SCAN": 2.4, "PBEsol": 2.9, "RPBE": 2.8, "spread": 0.5}, "400 °C": {"r²SCAN": 7.3, "PBEsol": 7.6, "RPBE": 7.6, "spread": 0.3}}, "in_r²SCAN": {"start's_distance_from_the_void_Å": 0.2, "at_the_start": {"neighbours": {"Ta": {"count": 10, "shortest_Å": 2.63, "mean_Å": 2.83}}, "charge_e": -1.0, "volume_Å³": 19.9, "moment_μB": 0.0, "atoms_near": "Ta -1.25 -2.28 -0.42; Ta -0.23 0.03 -2.63; Ta -2.09 0.31 1.62; Ta -0.10 2.29 1.38; Ta 1.76 1.72 -1.10; Ta -0.15 -1.74 2.22; Ta 2.44 -0.03 1.50; N 2.79 -0.21 -0.61; Ta 1.74 -2.24 -0.43; Ta -2.74 0.30 -1.56; Ta -1.27 2.79 -1.12; N 0.26 2.18 -2.51"}, "host_atoms_displaced_over_1_Å_at_the_start": {}, "rise_in_the_cell's_pressure_on_insertion_GPa": 2.59, "estimated_change_at_a_relaxed_volume_eV": {"solution_energy": -0.15, "barrier": -0.01}, "at_the_top": {"neighbours": {"Ta": {"count": 10, "shortest_Å": 2.7, "mean_Å": 3.02}}, "charge_e": -0.77, "volume_Å³": 22.6, "moment_μB": 0.0, "atoms_near": "Ta -1.05 -1.98 1.50; Ta 0.01 1.85 -2.02; Ta -2.69 0.67 0.05; Ta 1.86 2.13 0.56; Ta 1.00 -2.45 -1.29; Ta 1.88 -1.91 1.30; Ta 2.81 -0.06 -1.01; N 2.80 0.15 1.12; Ta -2.14 -2.04 -1.35; Ta -1.35 3.08 0.56; N 0.41 3.43 -0.53; Ta -1.82 0.56 2.94; N 0.38 -3.53 0.59"}, "moving_most_across_the_top": "the guest", "at_the_end": {"neighbours": {"Ta": {"count": 10, "shortest_Å": 2.8, "mean_Å": 2.97}}, "charge_e": -1.01, "volume_Å³": 23.8, "moment_μB": 0.0}, "jump_Å": 2.52, "neighbours_left_behind": 5, "other_atoms_that_moved_over_1_Å": ["Ta 2.4", "Ta 1.7", "N 1.2"], "band": [[0.0, 0.0], [0.2, 0.18], [0.4, 0.39], [0.6, 0.45], [0.7, 0.37], [1.1, 0.48], [1.7, 0.74], [2.2, 0.63], [2.4, 0.48], [2.5, 0.36], [2.5, -0.19]], "other_bands'_tops_eV": ["0.85", "2.37 (unfinished)", "2.65 (unfinished)"], "moved_with_spin": false, "rise_in_the_cell's_pressure_from_start_to_top_GPa": 0.1}}, {"cell": 3, "solution_energy_eV": {"r²SCAN": 0.74, "PBEsol": 0.79, "RPBE": 0.89}, "barrier_eV": {"r²SCAN": 1.32, "PBEsol": 1.25, "RPBE": 1.19}, "top_over_the_element_eV": {"r²SCAN": 2.07, "PBEsol": 2.04, "RPBE": 2.08}, "end_over_start_eV": {"r²SCAN": 0.23, "PBEsol": 0.28, "RPBE": 0.24}, "log10_of_the_hop's_rate_per_s": {"100 °C": {"r²SCAN": -5.0, "PBEsol": -4.0, "RPBE": -3.2, "spread": 1.8}, "400 °C": {"r²SCAN": 3.2, "PBEsol": 3.8, "RPBE": 4.2, "spread": 1.0}}, "in_r²SCAN": {"start's_distance_from_the_void_Å": 1.6, "at_the_start": {"neighbours": {"Ta": {"count": 9, "shortest_Å": 2.74, "mean_Å": 3.0}}, "charge_e": -0.88, "volume_Å³": 24.0, "moment_μB": 0.0, "atoms_near": "Ta -1.50 -0.90 -2.11; Ta 0.59 -0.90 2.52; Ta 1.98 0.89 -1.75; Ta -2.13 1.69 0.87; Ta 1.05 -2.36 -1.24; Ta 1.83 1.75 1.47; N -0.12 2.70 1.39; Ta 0.16 3.18 -0.67; Ta -1.61 -2.71 1.28; Ta 2.92 -1.35 1.26; N -0.26 -3.53 -0.10"}, "host_atoms_displaced_over_1_Å_at_the_start": {"N": 1, "Ta": 1}, "rise_in_the_cell's_pressure_on_insertion_GPa": 3.39, "estimated_change_at_a_relaxed_volume_eV": {"solution_energy": -0.25, "barrier": -0.05}, "at_the_top": {"neighbours": {"Ta": {"count": 9, "shortest_Å": 2.73, "mean_Å": 3.0}}, "charge_e": -0.79, "volume_Å³": 24.1, "moment_μB": 0.0, "atoms_near": "Ta 0.95 1.99 -1.60; Ta -0.32 -2.40 -1.27; Ta -0.48 -0.01 2.77; Ta 0.72 2.37 1.40; Ta 2.18 -0.53 1.79; Ta -2.38 0.07 -1.62; N -1.53 -2.68 0.30; Ta -0.24 -0.03 -3.32; Ta 0.20 -2.96 1.52; Ta 2.43 -2.38 -0.62"}, "moving_most_across_the_top": "the guest", "at_the_end": {"neighbours": {"Ta": {"count": 11, "shortest_Å": 2.7, "mean_Å": 2.93}}, "charge_e": -0.95, "volume_Å³": 21.7, "moment_μB": 0.0}, "jump_Å": 2.21, "neighbours_left_behind": 3, "other_atoms_that_moved_over_1_Å": ["Ta 1.5", "Ta 1.2"], "band": [[0.0, 0.0], [0.4, 0.23], [0.8, 0.78], [1.4, 1.2], [1.9, 1.13], [2.0, 0.77], [2.2, 0.43], [2.2, 0.18]], "other_bands'_tops_eV": ["1.49 (unfinished)", "1.76 (unfinished)", "2.99 (unfinished)", "3.53 (unfinished)"], "moved_with_spin": false, "rise_in_the_cell's_pressure_from_start_to_top_GPa": 0.31}}], "run_times": ["a search for paths on the learned potential PET-MAD-S 1.6 (101 atoms): 4,031 s on 16 vCPUs (AMD EPYC).", "r²SCAN relaxations and elastic bands in our DFT code, for a guest in a void, 14 runs (101 atoms): 50 to 128 s each on one H100.", "searches for saddles and their ends with a learned potential, and not DFT, 7 runs (101 atoms): 34 to 143 s each on one shared H100.", "searches for lower electronic states, and single points in r²SCAN, PBEsol and RPBE, in our DFT code, 7 runs (100 to 101 atoms): 65 to 167 s each on one H100.", "a search for paths on the learned potential PET-MAD-S 1.6 (101 atoms): 2,638 s on 4 vCPUs (AMD EPYC).", "r²SCAN relaxation of an element's crystal in our DFT code (2 atoms): 33 s on 8 vCPUs (AMD EPYC).", "PBEsol relaxation of an element's crystal in our DFT code (2 atoms): 26 s on 8 vCPUs (AMD EPYC).", "RPBE relaxation of an element's crystal in our DFT code (2 atoms): 28 s on 8 vCPUs (AMD EPYC).", "searches for lower electronic states, and single points in r²SCAN, PBEsol and RPBE, in our DFT code, 2 runs (100 atoms): 51 to 53 s each on one H200."]}